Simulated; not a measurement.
{"formula": "BaSr2SnS4", "space_group": "Imma", "property": "phonon spectrum", "method": {"name": "harmonic phonons by finite displacements in r²SCAN+rVV10", "program": "Our DFT code for the forces and phonopy 4.13 for the dynamical matrices, with our own scripts for the force constants, their interpolation and the sums", "known_error": "In our tests of r²SCAN, 11 of 136 crystals with a measured structure had an imaginary mode, and in 7 crystals whose lowest mode was at 20i to 73i cm⁻¹, VASP's lay within 9 cm⁻¹ of it. Those tests had phonopy's usual interpolation, and not this one, which hasn't been tested against measurement. It's least sure for the softest sound waves, which it can make too stiff or too soft, above all in layers, chains or molecules."}, "notes": ["The force constants are from frozen waves at 5 distinct wavevectors, on a superlattice that is at least 17 Å across.", "The LO–TO splitting is from Born charges and ε∞ found by perturbation theory in our DFT code with r²SCAN.", "The optical frequencies at Γ are without the shift of the longitudinal modes.", "The zone's boundary is listed only where a wave doubles the cell.", "A negative frequency is an imaginary one.", "Wavevectors q are in the reciprocal axes of the conventional cell.", "The values leave out spin–orbit coupling.", "The remaining notes are on the crystal's structure and ground state.", "The gap in r²SCAN+rVV10 is typically 20 to 30% too narrow, by our tests."], "caution": "Some of these results are doubtful; see the notes after them.", "structure": {"cell": {"a": 8.586, "b": 8.603, "c": 12.142}, "sites": [["Ba", "4c", 0.25, 0.25, 0.25], ["Sr", "4a", 0, 0, 0], ["Sr", "4d", 0.25, 0.25, 0.75], ["Sn", "4b", 0, 0, 0.5], ["S", "8h", 0, 0.0102, 0.7491], ["S", "8i", 0.2484, 0.25, 0.505]], "relaxed_in": "r²SCAN+rVV10", "starting_structure": "a calculated one from the Alexandria database"}, "values": {"has_imaginary_modes": true, "most_imaginary_frequency_cm-1": -74, "most_imaginary_at": "q = (0, 0, 1)", "highest_frequency_cm-1": 279, "optical_frequencies_at_gamma_cm-1": [-69, -54, 19, 22, 60, 62, 69, 70, 71, 77, 79, 81, 99, 102, 105, 119, 119, 124, 126, 126, 130, 134, 135, 152, 155, 156, 158, 160, 162, 165, 168, 207, 208, 208, 208, 213, 214, 217, 219, 221, 221, 222, 224, 258, 259], "highest_longitudinal_frequency_at_gamma_cm-1": 279, "frequencies_at_zone_boundary_cm-1": {"q = (0, 0, 1)": [-74, -59, 32, 45, 47, 50, 55, 59, 73, 74, 75, 88, 88, 89, 96, 97, 100, 101, 113, 122, 122, 123, 130, 134, 135, 137, 137, 143, 144, 145, 156, 160, 175, 206, 206, 208, 209, 211, 212, 218, 219, 220, 220, 224, 230, 252, 252, 257], "q = (1/2, 0, 1/2)": [-59, -39, 17, 50, 51, 67, 68, 79, 80, 81, 88, 91, 92, 95, 97, 102, 102, 104, 104, 110, 110, 116, 120, 127, 128, 135, 136, 141, 160, 162, 165, 170, 172, 200, 202, 206, 207, 211, 212, 216, 216, 217, 222, 222, 242, 245, 266, 271], "q = (0, 1/2, 1/2)": [-16, -14, 8, 21, 61, 72, 72, 74, 74, 78, 84, 91, 91, 92, 97, 105, 106, 106, 107, 107, 112, 118, 120, 122, 126, 132, 134, 140, 160, 164, 165, 165, 187, 188, 203, 208, 210, 211, 212, 212, 214, 222, 222, 223, 241, 244, 267, 270], "q = (1/2, 1/2, 0)": [10, 10, 34, 34, 40, 40, 52, 52, 55, 55, 78, 78, 87, 87, 93, 93, 102, 102, 120, 120, 126, 126, 128, 128, 136, 136, 140, 140, 145, 145, 155, 155, 193, 193, 211, 211, 212, 212, 214, 214, 218, 218, 222, 222, 244, 244, 253, 253]}, "dispersion_cm-1": {"(ζ, 0, 0)": {"ζ = 0": [-69, -54, 0, 0, 0, 19, 22, 60, 64, 69, 70, 71, 77, 81, 91, 99, 103, 105, 119, 119, 124, 126, 130, 134, 135, 152, 155, 156, 157, 160, 162, 165, 168, 169, 207, 207, 208, 213, 214, 217, 219, 221, 221, 222, 224, 258, 259, 277], "ζ = 1/2*": [-50, -41, 26, 31, 44, 56, 68, 70, 77, 79, 79, 87, 87, 92, 94, 99, 100, 110, 115, 118, 120, 122, 123, 126, 133, 138, 139, 142, 145, 148, 162, 169, 177, 199, 200, 206, 206, 213, 216, 216, 217, 220, 223, 224, 237, 247, 262, 268], "ζ = 1": [-74, -59, 32, 45, 47, 50, 55, 59, 73, 74, 75, 88, 88, 89, 96, 97, 100, 101, 113, 122, 122, 123, 130, 134, 135, 137, 137, 143, 144, 145, 156, 160, 175, 206, 206, 208, 209, 211, 212, 218, 219, 220, 220, 224, 230, 252, 252, 257]}, "(0, ζ, 0)": {"ζ = 0": [-69, -7, 0, 0, 0, 22, 56, 60, 62, 69, 70, 72, 78, 79, 81, 99, 102, 105, 119, 119, 124, 126, 126, 134, 135, 152, 155, 156, 158, 160, 162, 164, 168, 169, 207, 208, 208, 213, 214, 217, 219, 221, 221, 222, 224, 258, 259, 276], "ζ = 1/2*": [-16, 27, 28, 29, 43, 47, 65, 66, 73, 80, 84, 85, 89, 92, 94, 101, 101, 107, 109, 113, 115, 124, 126, 127, 135, 138, 141, 141, 143, 148, 162, 164, 185, 192, 203, 207, 208, 212, 213, 214, 221, 221, 224, 224, 235, 246, 262, 267], "ζ = 1": [-74, -59, 32, 45, 47, 50, 55, 59, 73, 74, 75, 88, 88, 89, 96, 97, 100, 101, 113, 122, 122, 123, 130, 134, 135, 137, 137, 143, 144, 145, 156, 160, 175, 206, 206, 208, 209, 211, 212, 218, 219, 220, 220, 224, 230, 252, 252, 257]}, "(0, 0, ζ)": {"ζ = 0": [-69, -54, 0, 0, 0, 19, 58, 62, 69, 70, 71, 72, 77, 79, 83, 99, 102, 105, 119, 120, 124, 126, 130, 134, 135, 152, 155, 156, 158, 159, 160, 165, 167, 184, 207, 207, 208, 208, 213, 214, 217, 219, 221, 221, 222, 258, 259, 279], "ζ = 1/2*": [-70, -53, 30, 30, 44, 57, 62, 63, 67, 73, 78, 80, 88, 97, 98, 99, 100, 103, 116, 117, 117, 123, 131, 133, 135, 136, 144, 149, 153, 156, 156, 160, 163, 202, 207, 208, 208, 208, 215, 215, 216, 219, 221, 223, 226, 256, 257, 272], "ζ = 1": [-74, -59, 32, 45, 47, 50, 55, 59, 73, 74, 75, 88, 88, 89, 96, 97, 100, 101, 113, 122, 122, 123, 130, 134, 135, 137, 137, 143, 144, 145, 156, 160, 175, 206, 206, 208, 209, 211, 212, 218, 219, 220, 220, 224, 230, 252, 252, 257]}}, "density_of_states": {"bin_width_cm-1": 20, "percent_of_modes": [1, 4, 5, 9, 11, 10, 12, 9, 3, 3, 16, 7, 4, 2], "percent_imaginary": 3.6}, "mean_frequency_cm-1": null, "zero_point_energy_meV_per_atom": null, "vibrational_entropy_J_per_K_mol_atoms": null, "isochoric_heat_capacity_J_per_K_mol_atoms": null}, "ground_state": {"method": "r²SCAN+rVV10", "program": "our DFT code", "energy_above_hull_meV_per_atom": 86, "magnetic_order": "none"}, "notes_on_the_results": {"notes": ["For the interpolation, each force constant, apart from the dipoles' part, which is summed by Ewald's method, is shared among its pair's periodic images, with weights that fall as the seventh power of their distance, and the shares are then adjusted to meet Born and Huang's conditions of rotational invariance and zero stress. That leaves the modes at the superlattice's own wavevectors as they were calculated.", "There are imaginary modes at 4 of the 5 wavevectors that were calculated. The lowest calculated mode is 74i cm⁻¹ at the zone-boundary point q = (0, 0, 1). It has 66% of its kinetic energy on Sn and 29% on S. Sn moves furthest. So the crystal would distort at 0 K, unless zero-point motion prevents it. Heat can make such a structure stable, which harmonic phonons can't show.", "The sums over the modes don't count as values, since they need every mode to be real. With every imaginary mode, which is 3.6% of all, taken as a real one of the same size, the sums over the zone give a mean frequency of 139 cm⁻¹, a zero-point energy of 25.9 meV per atom, and at 298 K an entropy of 39.3 and a heat capacity of 23.8 J/(K·mol of atoms).", "The dispersion's lines are in the reciprocal axes of the conventional cell, and run from Γ up to the wave that doubles the primitive cell. A point with * is interpolated, which is least sure for the lowest branches, and can make a real mode imaginary, or an imaginary one real. At ζ = 0 the longitudinal modes have their shift for that direction."]}, "run_times": {"this_property": ["Our DFT code, r²SCAN+rVV10 single point (16 atoms, 4×4×4 k-mesh): 24 s on 4 vCPUs (Intel Xeon).", "Our DFT code, r²SCAN+rVV10 single point, 72 runs: from 10 s (16 atoms, 4×4×4 k-mesh) to 40 s (32 atoms, 32 k-points) on 16 vCPUs, summing to 28 min.", "Our DFT code, r²SCAN DFPT permittivity and Born charges with their ground state (16 atoms, 48 k-points, further k-points of its own for the field's response): 49 s on 16 vCPUs (AMD EPYC).", "phonopy, phonon spectrum and thermal properties from given force constants (16 atoms): 3 s on 4 vCPUs (AMD EPYC).", "phonopy, phonon spectrum and thermal properties from given force constants (16 atoms): 29 s on 1 vCPU (Intel Xeon).", "phonopy, phonon density of states from given force constants (16 atoms): 8 s on 1 vCPU (Intel Xeon).", "phonopy, phonon dispersion from given force constants (16 atoms): 1 s on 1 vCPU (Intel Xeon).", "Together these used 7.9 vCPU-hours."]}}